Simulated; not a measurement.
{"formula": "Ti5Mn", "space_group": "P4/mmm", "property": "Bader charges", "method": {"name": "r²SCAN, with Bader's analysis of the density", "program": "our DFT code", "known_error": "In our tests on over 100 crystals, our DFT code's and VASP's mean charges of an element differed by 0.01 e in the median, and by about 0.3 e at most, in perchlorates, where our DFT code's match a calculation with all the electrons."}, "notes": ["Sites are numbered by element in the order of the structure's list, and are given only where an element's atoms differ by 0.05 e or more.", "A Bader charge is not an oxidation state: in a salt it's usually smaller, and in an alloy it also counts how the atoms share the space.", "Our own script averages the atoms' charges, and gives any maximum of the density on a bond between two like atoms of a non-metal or metalloid to those atoms.", "Electrons between the atoms, as in an electride, count as an atom's unless the density has a maximum there.", "The remaining notes are on the crystal's structure and ground state.", "r²SCAN can give a metal moments that are too large, or that the real one lacks, and can choose the wrong order."], "values": {"mean_charges_e": {"Ti": 0.32, "Mn": -1.58}, "charges_of_unlike_sites_e": {"Ti1": 0.05, "Ti2": 0.78, "Ti3": -0.01}, "mean_basin_volumes_Å3": {"Ti": 15.6, "Mn": 18.4}}, "structure": {"cell": {"a": 3.001, "c": 10.712}, "sites": [["Ti", "1a", 0, 0, 0], ["Ti", "2g", 0, 0, 0.3678], ["Ti", "2h", 0.5, 0.5, 0.1805], ["Mn", "1d", 0.5, 0.5, 0.5]], "relaxed_in": "r²SCAN", "starting_structure": "a calculated one from the Alexandria database"}, "ground_state": {"method": "r²SCAN", "program": "our DFT code", "energy_above_hull_meV_per_atom": 62, "magnetic_order": "antiferromagnetic"}, "run_times": {"this_property": ["Our DFT code, r²SCAN single point with Bader charges, 2 runs (12 atoms, 576 k-points, spin-polarised): 25 to 42 s each on 16 vCPUs (AMD EPYC)."]}}